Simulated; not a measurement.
{"formula": "Li2BeB2O5", "space_group": "C2/c", "property": "spin–orbit splittings at the band edges", "method": {"name": "r²SCAN with spin–orbit coupling", "program": "dft", "known_error": "In our tests on 11 semiconductors with no atom heavier than tellurium, r²SCAN's split-off energies were typically 5% under the measured ones (in Carrier and Wei, arXiv:cond-mat/0403409), while its gaps are usually too narrow, and its spin splittings have had only one test against measurement (Sakano et al., arXiv:1205.3005)."}, "notes": ["The bands, and so the gap, were made self-consistent with spin–orbit coupling, with no atom moved.", "The crystal has an inversion, which with time reversal keeps every level twofold, so no band's spins are split.", "Coordinates of k are in the reciprocal axes of the conventional cell.", "The remaining notes are on the crystal's structure and ground state.", "The gap in r²SCAN is typically 20 to 30% too narrow, by our tests."], "values": {"r²SCAN_gap_without_the_coupling_eV": 6.41, "r²SCAN_gap_with_the_coupling_eV": 6.41, "valence_top_at": "near k = (0.01, 0.52, 0)", "conduction_bottom_at": "Γ", "valence_spin_splitting_meV": 0, "valence_spin_splitting_coefficient_α_eV_Å": 0, "conduction_spin_splitting_meV": 0, "conduction_spin_splitting_coefficient_α_eV_Å": 0}, "structure": {"cell": {"a": 5.38, "b": 8.301, "c": 7.955, "beta": 96.84}, "sites": [["Li", "8f", -0.0016, 0.2237, 0.0687], ["Be", "4e", 0, 0.7626, 0.25], ["B", "8f", 0.1869, 0.4865, 0.1679], ["O", "4e", 0, 0.4116, 0.25], ["O", "8f", 0.1515, 0.1186, 0.891], ["O", "8f", 0.1857, 0.3511, 0.65]], "relaxed_in": "r²SCAN", "starting_structure": "a calculated one from the Open Quantum Materials Database"}, "ground_state": {"method": "r²SCAN", "program": "dft", "energy_above_hull_meV_per_atom": 33, "magnetic_order": "none"}, "notes_on_the_results": {"notes": ["Without the coupling, neither edge is a threefold level that lies clear of the other bands, so no split-off energy is given."]}, "run_times": {"this_property": ["r²SCAN+SOC single point with band energies (20 atoms, 63 k-points, with a search for the band edges over many further k-points): 11 s on 16 vCPUs (Intel Xeon)."]}}